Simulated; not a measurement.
{"formula": "CsKLi2Se2", "space_group": "P4mm", "property": "band gap", "method": {"name": "HSE06, without phonons or spin–orbit coupling, but for the values that name the coupling", "program": "dft", "known_error": "In our tests on 150 semiconductors to which it gave 1 to 4 eV, HSE06 missed the measured gap by 0.3 eV on average, and was up to about 1 eV too narrow in ionic ones."}, "notes": ["The change that spin–orbit coupling makes to the gap is from HSE06 made self-consistent with it.", "In our tests on 16 gaps under 4 eV, HSE06 with the coupling was 0.2 eV narrower than measured on average, and it can be 1 eV narrower in an ionic crystal."], "values": {"band_gap_eV": 3.2, "gap_type": "indirect", "valence_top_at": "Z", "conduction_bottom_at": "Γ", "least_direct_gap_eV": 3.29, "least_direct_gap_at": "Γ", "band_gap_with_spin_orbit_eV": 3.06, "least_direct_gap_with_spin_orbit_eV": 3.15}, "structure": {"cell": {"a": 4.542, "c": 7.788}, "sites": [["Cs", "1a", 0, 0, 0], ["K", "1b", 0.5, 0.5, 0.3352], ["Li", "2c", 0.5, 0, 0.6432], ["Se", "1a", 0, 0, 0.4619], ["Se", "1b", 0.5, 0.5, 0.8102]], "relaxed_in": "r²SCAN+rVV10", "starting_structure": "a calculated one from the Open Quantum Materials Database"}, "ground_state": {"method": "r²SCAN+rVV10", "program": "dft", "energy_above_hull_meV_per_atom": 19, "band_gap_eV": 2.79, "magnetic_order": "none"}, "run_times": {"this_property": ["HSE06 single point with band energies (6 atoms, 75 k-points, bands at 3 k-points): 16 s on 16 vCPUs (Intel Xeon).", "r²SCAN+SOC single point with band energies (6 atoms, 36 k-points, with a search for the band edges over many further k-points): 6 s on 16 vCPUs (Intel Xeon).", "HSE06+SOC single point with band energies (6 atoms, 75 k-points, bands at 1 k-point): 70 s on 16 vCPUs (Intel Xeon).", "r²SCAN single point, 2 runs (6 atoms): 5 s (75 k-points) and 11 s (256 k-points) on 4 vCPUs (Intel Xeon).", "r²SCAN single point with band energies, 2 runs (6 atoms, 75 k-points): 8 s (bands at 11 k-points) and 12 s (bands at 63 k-points) on 4 vCPUs (Intel Xeon).", "Together these used 27 vCPU-minutes."]}}